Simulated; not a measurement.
{"formula": "Ti5AlPb2", "space_group": "I4/mcm", "property": "altermagnetism and spin splitting", "method": {"name": "r²SCAN", "program": "dft", "known_error": "Its classing of a given order agreed with a second analysis for all 137 antiferromagnets in our tests, so it is as sure as the calculated order and structure."}, "notes": ["The values leave out spin–orbit coupling.", "The remaining notes are on the crystal's structure and ground state.", "r²SCAN can give a metal moments that are too large, or that the real one lacks, and can choose the wrong order."], "caution": "The crystal's structure or ground state is in some doubt; see the notes after the results.", "values": {"is_altermagnet": false, "largest_spin_moment_within_a_sphere_μB": 0.66, "best_other_order_less_best_altermagnet_meV_per_magnetic_atom": -10}, "structure": {"cell": {"a": 10.751, "c": 5.168}, "sites": [["Ti", "4b", 0, 0.5, 0.25], ["Ti", "16k", 0.0731, 0.2143, 0], ["Al", "4a", 0, 0, 0.25], ["Pb", "8h", 0.165, 0.665, 0]], "relaxed_in": "r²SCAN", "starting_structure": "a calculated one from the Materials Cloud three-dimensional crystals database, as copied in the data set Massive Atomic Diversity"}, "ground_state": {"method": "r²SCAN", "program": "dft", "energy_above_hull_meV_per_atom": 0, "magnetic_order": "antiferromagnetic", "kind_of_order_is_decided_in_this_method": false}, "notes_on_the_results": {"notes": ["In the calculated order, spins are parallel out to 3.23 Å, and opposed in all of the Ti2–Ti2 pairs at 3.36 Å and in all at 3.44 Å. An element's sites are numbered as they come in the structure. The real crystal's pattern can be another.", "It isn't an altermagnet, since a translation takes one spin's atoms to the other's, which makes the two spins' bands the same at every k-point. Of the orders that were searched, the best altermagnet lies 10 meV per magnetic atom higher. That compares the best order of each sort on the structure and k-points of the search's rougher runs, and so leaves out what each gains by relaxing.", "The remaining notes are on the crystal's structure and ground state.", "The magnetic order is undecided, since the lowest states are too close to rank with confidence."]}}